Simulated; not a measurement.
{"formula": "CrAlB", "space_group": "Cmcm", "property": "Bader charges", "method": {"name": "r²SCAN, with Bader's analysis of the density", "program": "our DFT code", "known_error": "In our tests on over 100 crystals, our DFT code's and VASP's mean charges of an element differed by 0.01 e in the median, and by about 0.3 e at most, in perchlorates, where our DFT code's match a calculation with all the electrons."}, "notes": ["A Bader charge is not an oxidation state: in a salt it's usually smaller, and in an alloy it also counts how the atoms share the space.", "Our own script averages the atoms' charges, and gives any maximum of the density on a bond between two like atoms of a non-metal or metalloid to those atoms.", "Electrons between the atoms, as in an electride, count as an atom's unless the density has a maximum there.", "The remaining notes are on the crystal's structure and ground state.", "r²SCAN puts the magnetic metals Cr, Fe and Co too low in energy beside many of their compounds, so one that has been made can seem unstable, most of all where that element is among its competing phases."], "structure": {"cell": {"a": 2.983, "b": 13.81, "c": 2.947}, "sites": [["Cr", "4c", 0, 0.084, 0.25], ["Al", "4c", 0, 0.3085, 0.25], ["B", "4c", 0, 0.4673, 0.25]], "relaxed_in": "r²SCAN", "starting_structure": "a calculated one, made by putting other elements into a structure from the Materials Project or the Crystallography Open Database and relaxing it with the learned potential PET-OMat"}, "values": {"mean_charges_e": {"Cr": 0.16, "Al": 0.99, "B": -1.16}, "mean_basin_volumes_Å3": {"Cr": 11.5, "Al": 9.7, "B": 9.2}}, "ground_state": {"method": "r²SCAN", "program": "our DFT code", "energy_above_hull_meV_per_atom": 1, "magnetic_order": "none"}, "run_times": {"this_property": ["Our DFT code, r²SCAN single point with Bader charges (6 atoms, 1,512 k-points): 33 s on 4 vCPUs (AMD EPYC)."]}}